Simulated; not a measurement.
{"formula": "Sc2Mn3Ge", "space_group": "Ama2", "property": "relaxed structure and formation energy", "method": {"name": "r²SCAN", "program": "dft", "known_error": "On magnetic metals in our tests, it missed measured formation enthalpies by 0.08 eV per atom and volumes by 2% on average. Its competing phases and elements may have used any of our builds. Put on one zero, their energies agreed within 0.13 meV per atom in nine of ten, but about one magnetic run in fifty ended in another state."}, "notes": ["A learned potential took the relaxation's first steps, and DFT finished it. No distortion of lower symmetry was looked for, except any that an order of spins or orbitals brings, so the crystal may be unstable against one.", "The hull is built from a list of measured and predicted phases of these elements, in the same method. Most of those were relaxed by a learned potential and then loosely by DFT, which in a few left the potential's cell as it was.", "In our tests the cohesive energies of 22 transition metals missed by 0.4 eV per atom on average, and a compound carries its elements' errors in proportion.", "The states at the Fermi level are averaged over about 0.1 eV.", "A label such as Mn1 counts that element's sites, in the structure's order.", "The formation energy is relative to hcp Sc (ferromagnetic in r²SCAN, unlike the real metal; the moments lower that metal by about 40 meV per Sc atom), antiferromagnetic δ-Mn (lower in r²SCAN than its usual form) and diamond Ge.", "r²SCAN can give a metal moments that are too large, or that the real one lacks, and can choose the wrong order.", "r²SCAN's large moments on Mn made several metals' volumes over 5% too large in our tests."], "caution": "Some of these results are doubtful; see the notes after them.", "values": {"formation_energy_eV_per_atom": -0.369, "energy_above_hull_meV_per_atom": 66, "cohesive_energy_eV_per_atom": 3.97, "band_gap_eV": 0.0, "states_at_fermi_level_per_eV_per_atom": 0.64, "unenhanced_sommerfeld_coefficient_mJ_per_K2_per_mol_of_atoms": 1.51, "density_g_per_cm3": 5.4, "volume_Å3_per_atom": 16.78, "magnetic_order": "antiferromagnetic", "kind_of_order_is_decided_in_this_method": true, "net_moment_μB_per_formula_unit": 0.0, "dimensions_of_bonding": 3, "is_polar": true, "nearest_neighbours_Å": {"Mn–Mn": 2.5, "Mn–Ge": 2.59, "Sc–Ge": 2.94}, "neighbours": {"Sc": "3 Ge (1 at 2.94, 1 at 3.07 and 1 at 3.27 Å), 9 Mn at 2.96 to 3.13 Å and 4 Sc (1 at 3.11, 2 at 3.19 and 1 at 3.29 Å)", "Mn1": "4 Mn (1 at 2.50, 2 at 2.64 and 1 at 2.78 Å), 2 Ge at 2.62 Å and 6 Sc (2 at 3.01, 2 at 3.02 and 2 at 3.09 Å) [icosahedron]", "Mn2": "4 Mn at 2.50 to 2.78 Å, 2 Ge at 2.59 Å and 6 Sc (2 at 2.96, 2 at 3.04 and 2 at 3.10 Å) [icosahedron]", "Mn3": "4 Mn (1 at 2.54, 2 at 2.64 and 1 at 2.71 Å), 2 Ge at 2.63 Å and 6 Sc (2 at 3.00, 2 at 3.09 and 2 at 3.13 Å) [icosahedron]", "Ge": "6 Mn (2 at 2.59, 2 at 2.62 and 2 at 2.63 Å) and 6 Sc (2 at 2.94, 2 at 3.07 and 2 at 3.27 Å) [icosahedron]"}, "lowest_mixture_of_other_formulas": [{"formula": "Sc5Ge3", "space_group": "P6_3/mcm", "share_of_atoms": 0.444, "formation_energy_eV_per_atom": -0.919, "structure_is_from": "the Materials Project"}, {"formula": "Mn", "share_of_atoms": 0.287}, {"formula": "Sc6Mn23", "space_group": "Fm-3m", "share_of_atoms": 0.269, "formation_energy_eV_per_atom": -0.098, "structure_is_by_analogy": true}], "energy_above_that_mixture_meV_per_atom": 66}, "structure": {"cell": {"a": 8.376, "b": 9.153, "c": 5.252}, "sites": [["Sc", "8c", 0.0644, 0.1701, 0], ["Mn", "4b", 0.25, 0.1715, 0.4925], ["Mn", "4b", 0.25, 0.413, 0.7153], ["Mn", "4b", 0.25, 0.4171, 0.2308], ["Ge", "4a", 0, 0, 0.4631]], "relaxed_in": "r²SCAN", "before_relaxation": {"source": "a calculated one from the Alexandria database", "space_group": "P6_3/mmc", "cell": {"a": 4.962, "c": 8.175}, "sites": [["Sc", "4f", "1/3", "2/3", 0.0678], ["Mn", "6h", 0.8211, 0.6422, 0.25], ["Ge", "2a", 0, 0, 0]]}}, "notes_on_the_results": {"notes": ["The crystal's relaxation began in space group P6_3/mmc with 12 atoms in the primitive cell, and didn't keep that symmetry.", "Another structure of this formula, one built by analogy with a form of Sc₂Mn₃Si, in space group P6_3/mmc, lies 19 meV per atom above the crystal.", "A non-collinear magnetic order, of which none was calculated, is likely to be lower.", "Against the structure on which the magnetic orders were first compared, the lowest one's relaxation strains the crystal by up to 2.5% and shifts atoms by up to 0.11 Å."]}, "run_times": {"relaxation_and_ground_state": ["The learned potential PET-OMat, first guess at the structure, which DFT may not use (12 atoms): 10 s on 4 vCPUs (AMD EPYC).", "r²SCAN single point, 2 runs (12 atoms, spin-polarised): 26 s (75 k-points) and 73 s (320 k-points, light settings) on 4 vCPUs (Intel Xeon).", "r²SCAN relaxation, 5 runs (spin-polarised): from 14 s (12 atoms, 245 k-points, 4 steps) to 1.8 min (24 atoms, 90 k-points, 6 steps) on 16 vCPUs (Intel Xeon), summing to 4.7 min.", "r²SCAN single point, 3 runs (12 atoms, spin-polarised, light settings): from 38 s to 52 s (both of those: 320 k-points) on 4 vCPUs (Intel Xeon), summing to 2.3 min.", "r²SCAN single point, 13 runs (spin-polarised): from 10 s (24 atoms, 192 k-points, light settings) to 1.9 min (24 atoms, 300 k-points) on 16 vCPUs, summing to 9.0 min.", "r²SCAN single point with band energies (24 atoms, 300 k-points, bands at 136 k-points, spin-polarised): 6.2 min on 16 vCPUs (Intel Xeon).", "Together these used 5.6 vCPU-hours."]}}